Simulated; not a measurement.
{"formula": "Fe3Ir", "space_group": "Fm-3m", "property": "Mössbauer parameters", "of": {"nucleus": "193Ir"}, "method": {"name": "r²SCAN", "program": "dft", "known_error": "In our tests its isomer shifts missed 7 measured ones by 0.12 mm/s on average, of a range of 2.5, but none was in an alloy."}, "notes": ["The parameters are for atoms at rest. They are calculated with harder PAW data than usual. Velocities are for the γ ray of 73 keV.", "The hyperfine field rests on the calculated magnetic order, leaves out its orbital and dipolar parts, which can be as large, and isn't given as a value. It has hardly been tested at this nucleus, and may be several times off.", "The isomer shift is against Ir metal, from the density at the nucleus by a straight line that is fitted to the measured shifts of 7 sites. So few sites make the known error itself unsure, and five of them are complex ions, which we calculated in salts of our own choice.", "The line was fitted to shifts from −2.26 to +0.26 mm/s, so one outside that range may be further off.", "The values leave out spin–orbit coupling.", "The remaining notes are on the crystal's structure and ground state.", "r²SCAN puts the magnetic metals Cr, Fe and Co too low in energy beside many of their compounds, so one that has been made can seem unstable, most of all where that element is among its competing phases.", "The magnetic orders were compared without spin–orbit coupling, which is strong on Ir, and can change which is lowest.", "r²SCAN can give a metal moments that are too large, or that the real one lacks, and can choose the wrong order."], "structure": {"cell": {"a": 5.882}, "sites": [["Fe", "4a", 0, 0, 0], ["Fe", "8c", 0.25, 0.25, 0.25], ["Ir", "4b", 0.5, 0.5, 0.5]], "relaxed_in": "r²SCAN", "starting_structure": "a calculated one from the Alexandria database"}, "values": {"sites": {"Ir": {"isomer_shift_mm_per_s": 0.7, "quadrupole_splitting_mm_per_s": 0, "contact_hyperfine_field_T": null}}}, "ground_state": {"method": "r²SCAN", "program": "dft", "energy_above_hull_meV_per_atom": 7, "magnetic_order": "ferromagnetic"}, "notes_on_the_results": {"notes": ["At Ir the calculation gives a contact hyperfine field of −230.7 T, counted as positive along the crystal's net spin moment.", "By Löwdin's projections, Ir's d orbitals hold 8.16 electrons. These counts move charge from anions to cations, so they compare only between sites with like neighbours, and to about 0.03 electron.", "The remaining notes are on the crystal's structure and ground state.", "The crystal lies 7 meV per atom above another structure of this formula, one built by analogy with a form of Fe₃Co, in space group P4/mmm."]}, "run_times": {"this_property": ["r²SCAN single point with electric field gradients (4 atoms, 27×27×27 k-mesh, spin-polarised, 800 eV cutoff): 52 s on 16 vCPUs (AMD EPYC).", "r²SCAN single point with electric field gradients (4 atoms, 20×20×20 k-mesh, spin-polarised, 800 eV cutoff): 88 s on 4 vCPUs (AMD EPYC).", "r²SCAN single point (4 atoms, 16×16×16 k-mesh, spin-polarised): 22 s on 4 vCPUs (AMD EPYC).", "Together these used 21 vCPU-minutes."]}}